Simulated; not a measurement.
{"formula": "Rb3MnIn3Br8", "space_group": "R-3m", "property": "band gap", "method": {"name": "HSE06, without phonons or spin–orbit coupling", "program": "dft", "known_error": "We have no test on such magnets, and in our tests on 44 magnetic insulators of 3d metals HSE06 missed the measured gap by 0.7 eV on average."}, "notes": ["The least direct gap is taken within one spin.", "Excitations within a partly filled d shell can absorb light far below this gap.", "HSE06 with spin–orbit coupling isn't set up here for magnets.", "Spin–orbit coupling, which is left out, may change this gap.", "Coordinates of k are in the reciprocal axes of the conventional cell.", "The remaining notes are on the crystal's structure and ground state.", "r²SCAN+U+rVV10 can choose the wrong magnetic order, or give one to a crystal that really has none."], "caution": "The crystal's structure or ground state is in some doubt; see the notes after the results.", "values": {"band_gap_eV": 3.43, "gap_type": "between opposite spins", "valence_top_at": "zone-boundary point k = (0.5, 0, 0.5)", "conduction_bottom_at": "zone-boundary point k = (0, 0, 1.5)", "least_direct_gap_eV": 3.67, "least_direct_gap_at": "zone-boundary point k = (0, 0, 1.5)", "band_gap_with_spin_orbit_eV": null, "sizes_of_the_largest_moments_within_atomic_spheres_μB": {"Mn": 4.6}}, "structure": {"cell": {"a": 9.289, "c": 23.287}, "sites": [["Rb", "9d", 0.5, 0, 0.5], ["Mn", "3a", 0, 0, 0], ["In", "9e", 0.5, 0, 0], ["Br", "6c", 0, 0, 0.2529], ["Br", "18h", 0.1398, 0.8602, 0.0671]], "relaxed_in": "r²SCAN+U+rVV10 (U = 1.7 eV on Mn)", "starting_structure": "a calculated one from the Alexandria database"}, "ground_state": {"method": "r²SCAN+U+rVV10", "program": "dft", "energy_above_hull_meV_per_atom": 76, "band_gap_eV": 2.88, "magnetic_order": "ferromagnetic", "kind_of_order_is_decided_in_this_method": false}, "notes_on_the_results": {"notes": ["The valence top is in the minority spin, and the conduction bottom in the other.", "The remaining notes are on the crystal's structure and ground state.", "The magnetic order is undecided, since the lowest states are too close to rank with confidence. The spins lie 9.3 Å or more apart and hardly couple, so they would be paramagnetic at all but the lowest temperatures."]}, "run_times": {"this_property": ["HSE06 single point with band energies (15 atoms, 16 k-points, bands at 2 k-points, spin-polarised): 58 s on 16 vCPUs (Intel Xeon)."]}}